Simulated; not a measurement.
{"step": "CH3CH(CH3)OH* → CH3C(CH3)OH* + H*", "covered_by": "F*, 10 in the cell, or 9.9 a nm²", "face": "Rh(111)", "about": "Part of a network of reactions for the thermal atomic layer deposition of Rh on itself. The slab was cut from the crystal at rev-vdW-DF2's lattice (a = 3.811 Å), and is 6.6 Å thick, with its lowest 50% of atoms held. In rev-vdW-DF2's tests of this slab with Cl, CO and an adatom, a finer k-mesh than the energies' moved an energy of adsorption by up to 0.01 eV (0.6%), a wider cell (where the site was the same) by 0.04 eV (2.1%), and more held layers by 0.06 eV (3.0%), where the percentages are of those energies' mean size. The clean slab has no moment in rev-vdW-DF2, but r²SCAN+rVV10 has a magnetic state that is 3 meV an atom lower, which isn't used.", "method": "Plane-wave PAW DFT in our DFT code. rev-vdW-DF2 made the structures and vibrations, from starts that learned potentials proposed, and r²SCAN+rVV10, optB88-vdW and RPBE are single points on those structures. optB88-vdW is close kin to rev-vdW-DF2, so their agreement shows little. RPBE has no dispersion, so it binds large fragments too weakly, to the slab and to each other. A star marks what is adsorbed. Energies are electronic, with no zero-point energy unless they say so. PET-MAD ran with D3 dispersion. The slab is Rh64, with its lowest 32 atoms held, in a cell of 1.01 nm² by 25 Å, with a dipole correction. Its k-mesh is 2×2 shifted for structures and 3×3 shifted for energies, which are extrapolated from a Gaussian smearing of 0.2 eV. Each energy had a search for lower electronic states. rev-vdW-DF2's also tested for a magnet, and the other methods have spin only where it found one. In a bond or a structure the slab's atoms are marked (s) and the layer's (l), and z is from the slab's highest atom under the layer alone. Atoms count as bonded within 1.22 times the sum of their covalent radii plus 0.1 Å, and hollows of different stacking aren't told apart. Wavenumbers are with the slab held still, so by the reduced mass the stretch of a bond to one of its atoms is too low, by up to about half where that atom is much the lighter. The layer is held still too, so the stretch of a heavy atom's bond to one of its light atoms can be several times too low. The layer's copies are spectators, and whatever the equation names is added to them. Every structure has that same count, which stay whole on the slab but are arranged anew, and its energy is taken against the layer alone, as its own search arranged it, which needn't be the lowest way. What is added can squeeze the spectators into the rest of a small cell, which can cost more than on a wide face at this coverage. Only a metal atom that is added, bare or in a complex, may bond to spectators, and not if one of its ligands is their like. Any other bond to one counts as another species, and so as another step. Whether such a layer would form, or last at a process's temperature, isn't tested here. Each reactant and product is at its lowest found, in a cell of its own with the whole layer.", "the_layer_alone_in_rev-vdW-DF2": {"copies_by_their_bonds": {"F to 2 Rh": 4, "F to 1 Rh": 3, "F to 3 Rh": 3}}, "search": "The learned potential PET-MAD began 36 scans and 80 guesses with the bonds half made, tried tops in 64 further arrangements of the spectators, and refined the lowest. DFT tried 1 of its lowest paths, and a lower one may exist. Moves between sites, of the spectators too, are taken to be faster than the step.", "known_errors": ["Against 15 barriers of small molecules on Ru, Rh, Ir and NiAl, derived from measurements (three are those of functionals that match molecular beams, one of them RPBE), the mean absolute error was 0.41 eV (46% of the mean size) in rev-vdW-DF2, 0.50 (55%) in r²SCAN+rVV10, 0.35 (39%) in optB88-vdW and 0.16 (18%) in RPBE. On average rev-vdW-DF2 put the 7 from the gas 0.56 eV (77%) too low, the 5 splittings on the surface 0.29 eV (31%) too low and the 3 recombinations 0.28 eV (22%) too high. In rev-vdW-DF2, 29 differences between them of over 0.2 eV (0.87 on average) were 58% off, and 86% had the right sign. So rev-vdW-DF2 missed our pass mark (0.2 eV and 25%, with differences under 50% off and 85% right in sign). RPBE met it. Trends between faces are barely tested. No measured case had a halogen, a precursor or a large ligand, or was on Mo or a silicide.", "That check is of clean faces. Among spectators only two values were checked, water's binding among O on Ru and CO's barrier to burning among O on Rh (with 0.44 of a layer, against the measured 0.5), and the mean absolute error was 0.18 eV (20% of the mean size) in rev-vdW-DF2, 0.33 (37%) in r²SCAN+rVV10, 0.18 (21%) in optB88-vdW and 0.27 (30%) in RPBE. These are too few for a pass.", "A lower arrangement may exist. A fragment that is no step's reactant has seldom had such a start.", "Of 161 random states and tops on covered faces, a search twice as long from another seed found one lower by over 0.1 eV for 29 (18%), by 1.12 eV at most, and only a higher one for 25. It found one for 1 of the 2 that had none.", "In 14 random cases with no spin in the narrower cells, VASP's r²SCAN+rVV10 gave the saddles' heights over their two ends within 0.008 eV of this program's on average (1.0% of their mean size), and 0.04 eV at worst."], "outcome": "On the lowest proposed path DFT couldn't converge this step's saddle, so the barrier is only an estimate, which may be too high or too low. The top is no stationary point: DFT relaxed it with its reacting coordinates held where PET-MAD's path was highest, and with springs on any other bond within the adsorbate that was about to part. ", "top_above_the_reactants_eV": {"clean": {"rev-vdW-DF2": 0.79, "r²SCAN+rVV10": 0.76, "optB88-vdW": 0.88, "RPBE": 1.1}}, "top_above_the_free_molecule_eV": {"clean": {"rev-vdW-DF2": -0.04, "r²SCAN+rVV10": -0.27, "optB88-vdW": -0.02, "RPBE": 1.16}}, "in_rev-vdW-DF2": {"apart": {"CH3CH(CH3)OH*": "H to 1 Rh; O to 1 Rh", "H*": "H to 3 Rh"}, "at_the_top": {"bonds_to_the_slab_Å": {"C5–Rh(s)": [2.37], "H6–Rh(s)": [1.59], "O11–Rh(s)": [2.27]}, "own_bonds_Å": {"C1–C5": 1.51, "C5–C7": 1.51, "C5–O11": 1.41}, "bader_charge_e": 0.5, "bader_charges_e": {"C1": 0.02, "C5": 0.41, "C7": 0.01, "O11": -1.02}, "work_function_eV": {"the_layer_alone": 7.8, "with_it": 6.64}, "wavenumbers_cm-1": "658i 112 130 145 202 213 230 270 314 414 438 504 510 749 891 931 969 981 1039 1136 1170 1339 1368 1371 1391 1406 1422 1454 1995 2605 2813 2938 2976 3022 3044 3082", "to_the_nearest_spectators_Å": ["H12–F(l) 1.50", "H9–F(l) 2.23", "H6–F(l) 2.32"]}}, "doubts": ["The barrier to getting through the layer from the gas has no estimate here, and may be what limits this step."], "run_times": ["a search for a fragment's layers with the learned potential PET-MAD (88 atoms): 1,709 s on 16 vCPUs (AMD EPYC).", "anneals by molecular dynamics, and relaxations with a learned potential, and not DFT (74 atoms): 104 s on one shared H100.", "relaxations with a learned potential, and not DFT (74 atoms): 1 s on one shared H100.", "rev-vdW-DF2 relaxation of a slab in our DFT code, 4 runs (74 atoms): 43 to 80 s each on 16 vCPUs (AMD EPYC).", "rev-vdW-DF2 single point on a slab in our DFT code, with a search for lower electronic states, 4 runs (74 to 86 atoms): 21 to 682 s each on 16 vCPUs (AMD EPYC, Intel Xeon).", "a search for a fragment's poses with the learned potential PET-MAD (76 atoms): 473 s on 16 vCPUs (AMD EPYC).", "a search for a step's saddles with the learned potential PET-MAD, 2 runs (76 to 86 atoms): 1,093 to 3,004 s each on 16 vCPUs (AMD EPYC, Intel Xeon).", "a search for a fragment's poses among spectators with the learned potential PET-MAD (86 atoms): 328 s on 16 vCPUs (AMD EPYC).", "rev-vdW-DF2 search for a saddle and its ends in our DFT code, with the learned potential PET-MAD choosing the steps (86 atoms): 9,356 s on 16 vCPUs (Intel Xeon).", "r²SCAN+rVV10 single point on a slab in our DFT code, with a search for lower electronic states, 2 runs (74 to 86 atoms): 213 to 402 s each on 16 vCPUs (AMD EPYC, Intel Xeon).", "optB88-vdW single point on a slab in our DFT code, with a search for lower electronic states, 2 runs (74 to 86 atoms): 56 to 104 s each on 16 vCPUs (AMD EPYC, Intel Xeon).", "RPBE single point on a slab in our DFT code, with a search for lower electronic states, 2 runs (74 to 86 atoms): 52 to 83 s each on 16 vCPUs (AMD EPYC, Intel Xeon).", "rev-vdW-DF2 force constants of an adsorbate by finite differences in our DFT code, 2 runs (86 atoms): 643 to 1,032 s each on 16 vCPUs (AMD EPYC, Intel Xeon)."]}